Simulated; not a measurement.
{"material": "amorphous SiO₂/largely crystalline HfO₂ with an oxide layer of 50% Ga and 50% Yb", "family": "dipole layers between amorphous silica and largely crystalline hafnia", "design": {"dopant": "Ga", "codopant": "Yb", "share": 50}, "added_cations_1e14_per_cm2": {"Ga": 3.63, "Yb": 3.63}, "method": "Learned potentials made this structure. NEP89 quenched the two films, and PET-MAD relaxed them, and then, with every mass set to 25 u, melted the middle of the stack at 5000 K, held it at 3200 K for 4.5 ps, cooled it to 1400 K in 9 ps and then to 100 K, and relaxed it. r²SCAN in VASP at 420 eV (PAW, Γ point, dipole correction) then relaxed it for up to 12 steps, towards 0.12 eV/Å. Atoms tagged 0 stayed where the potentials put them, and those tagged 2 moved as one body. A threshold shift is the vacuum step of a blank, which is the same stack with a layer of HfO₂, less this stack's. The learned potential is poor for open 4f shells, so it melted Lu in place of Yb, and only the DFT relaxation tells the two apart. There Yb is trivalent, with its 4f electrons held in the core, so their levels are left out of the gap. Our DFT code has no PAW file of Eu, Gd or Yb with 4f in the core, so VASP calculated these cells. The undoped ones are our DFT code's.", "check_against_measurements": "This method missed its check: for six elements, differences between mean shifts were 0.32 V off, where 0.25 was allowed and predicting no change gives 0.44. That supports a large change's direction, and not its size. The other quantities are unchecked. No measured shift was compared for Ga. No measured shift was compared for Yb.", "limits": "There is no silicon channel, gate metal or fixed charge, and the layer was put at the interface by hand. The potentials have no explicit long-range electrostatics. PET-MAD's energies favour large dipoles more than r²SCAN's do, so it probably exaggerates differences between layers. The slab's free faces can set its gap. The melt's height is fixed by an assumed volume for each oxide, which the added thickness mostly repeats.", "note": "This is one small glass. Its step scatters from glass to glass by 0.6 to 1.2 V, depending on the layer, so only the mean of many is a prediction. A state's shares are of its weight inside VASP's PAW spheres, and another division would give other shares.", "zero_of_the_shifts": "The blank only adds HfO₂ to HfO₂, which should shift nothing, yet its vacuum step lies 0.26 ± 0.05 V from that of the stack with no layer, for an unknown cause. So the zero of these shifts is unsure by about that much, and those from the blank were mostly more negative than the measured ones.", "threshold_shift_of_all_cells_V": {"mean": 0.029, "standard_error": 0.077, "cells": 128, "mean_from_the_stack_with_no_layer": 0.294}, "r2SCAN": {"vacuum_step_hafnia_less_silica_eV": -1.161, "slab_gap_eV": 3.874, "highest_filled_state_shares": {"O": 0.92, "Si": 0.0, "Hf": 0.06, "Yb": 0.02, "Ga": 0.0}, "lowest_empty_state_shares": {"O": 0.35, "Si": 0.02, "Hf": 0.29, "Yb": 0.1, "Ga": 0.23}, "threshold_shift_V": 0.106, "largest_force_left_eV_per_angstrom": 0.175, "dopants": {"Ga": {"effective_coordination_number": 4.23, "oxygen_bond_angstrom": 1.877, "share_of_its_oxygens_on_Si": 0.5, "share_of_its_oxygens_on_Hf": 0.36}, "Yb": {"effective_coordination_number": 5.67, "oxygen_bond_angstrom": 2.216, "share_of_its_oxygens_on_Si": 0.15, "share_of_its_oxygens_on_Hf": 0.7}}, "Si_O_Si_bridges": 44, "oxygens_on_one_Si": 8, "O_O_bonds": 0}, "structure_from_the_learned_potentials": {"cell_angstrom": [10.5, 10.5, 29.0], "elements": "O Si O O O Si Si Si Si O O Si O O Si O O Si O O O Si O O O O O Si Si Si O O O O O Si O Si O Si O O O Si Si O O O Si Si O O Si O Si O O O O O O Si O O Si O O O O O O Si Hf O O Hf O Hf O Hf O O Hf O Hf O O O O O Hf Hf Hf O O Hf O O O Hf O Hf O Hf O O O O Hf Hf Hf Hf O Hf O O O Hf O O O O O Hf O Hf O O O O Hf O O O O Hf O O O O O Hf O O O O O Yb O O O Ga O O O Ga Yb Ga O Yb O Ga Yb O", "tags": "00010110100001111010110111100011010001011100000110011110100001100101011122221121112222111111222122112222111122111222211221212211111221112122221111111111111111111111", "positions_angstrom": [[9.705, 2.914, 5.316], [5.353, 4.503, 6.726], [2.316, 9.972, 5.84], [6.208, 3.522, 10.532], [0.91, 6.389, 7.656], [9.065, 6.013, 12.374], [6.547, 9.632, 11.055], [0.956, 6.766, 6.057], [2.462, 7.208, 11.508], [6.154, 0.969, 7.922], [7.594, 1.298, 5.754], [10.492, 2.656, 8.466], [0.578, 3.699, 7.37], [7.348, 8.592, 10.139], [4.884, 2.658, 10.916], [1.692, 7.266, 10.087], [1.692, 10.124, 10.482], [9.18, 1.547, 6.092], [5.359, 10.121, 10.102], [6.654, 5.392, 6.347], [1.169, 3.364, 11.606], [1.344, 9.884, 12.057], [1.204, 1.643, 8.844], [9.963, 1.643, 19.096], [7.762, 6.031, 13.382], [5.308, 1.856, 12.25], [9.251, 4.415, 12.108], [7.882, 5.614, 7.352], [3.874, 9.891, 6.377], [2.011, 6.292, 8.842], [10.304, 6.639, 13.116], [6.363, 6.17, 10.018], [5.508, 2.968, 6.209], [2.261, 5.659, 12.099], [10.183, 0.298, 5.742], [0.75, 9.684, 6.306], [4.953, 0.424, 5.674], [7.682, 7.096, 9.724], [9.308, 1.839, 7.691], [2.309, 4.358, 11.096], [9.757, 0.182, 9.872], [3.748, 3.716, 11.374], [0.666, 5.363, 5.234], [6.073, 1.426, 6.356], [3.725, 6.947, 6.539], [9.153, 5.271, 6.508], [5.13, 4.514, 8.347], [2.154, 4.823, 9.546], [10.066, 3.282, 11.362], [10.303, 4.247, 6.049], [4.221, 5.457, 6.082], [9.874, 3.366, 9.76], [0.768, 0.121, 9.255], [7.654, 0.25, 11.43], [6.318, 4.671, 9.429], [3.804, 10.355, 7.941], [9.555, 1.882, 11.942], [2.442, 7.147, 5.603], [4.506, 8.368, 6.302], [0.769, 9.697, 7.939], [0.193, 8.203, 5.84], [6.549, 5.916, 14.429], [5.913, 9.222, 12.488], [7.91, 7.113, 8.003], [4.909, 0.551, 8.891], [4.044, 7.456, 11.469], [7.689, 4.542, 8.574], [4.314, 1.858, 9.645], [3.37, 6.848, 8.136], [2.12, 0.475, 12.943], [8.795, 6.616, 10.83], [9.247, 0.403, 11.397], [0.892, 6.602, 23.328], [0.884, 2.6, 21.76], [0.892, 5.125, 21.944], [4.39, 1.348, 23.34], [6.642, 5.47, 15.993], [9.42, 10.334, 18.434], [2.642, 5.451, 23.76], [0.9, 3.044, 19.55], [6.442, 6.369, 19.316], [1.108, 9.191, 14.823], [6.14, 4.011, 22.234], [6.142, 0.2, 23.766], [0.888, 1.345, 23.34], [7.888, 10.378, 21.946], [5.845, 7.393, 14.467], [2.748, 3.917, 20.177], [2.739, 8.998, 20.114], [7.895, 8.852, 18.15], [6.144, 4.96, 17.886], [4.207, 2.659, 19.622], [7.89, 6.601, 23.33], [4.387, 7.849, 21.752], [0.89, 10.38, 21.938], [9.631, 9.415, 15.095], [2.639, 2.642, 23.714], [7.885, 2.601, 21.754], [4.323, 8.929, 18.087], [6.169, 10.253, 14.397], [6.143, 7.891, 23.708], [7.889, 1.35, 23.338], [4.391, 10.376, 21.951], [2.64, 4.01, 22.238], [9.61, 3.89, 20.185], [4.819, 1.132, 18.306], [4.329, 3.785, 17.779], [5.459, 4.837, 13.744], [6.14, 9.263, 22.236], [9.639, 9.266, 22.224], [6.163, 10.018, 18.282], [2.549, 5.499, 17.526], [4.509, 6.361, 17.697], [4.391, 6.596, 23.335], [2.634, 7.894, 23.705], [9.632, 2.646, 23.716], [7.886, 7.851, 21.745], [0.849, 7.808, 19.629], [1.121, 4.251, 18.068], [9.641, 5.456, 23.758], [4.389, 5.125, 21.945], [7.541, 0.838, 18.949], [9.64, 7.896, 23.695], [4.3, 7.582, 19.581], [4.387, 2.597, 21.755], [2.639, 9.262, 22.23], [2.48, 6.569, 19.386], [2.408, 1.614, 19.24], [9.643, 7.646, 15.736], [6.019, 8.947, 20.058], [8.054, 7.56, 19.666], [9.641, 0.202, 23.756], [6.14, 5.45, 23.758], [9.568, 9.09, 20.182], [2.251, 7.347, 16.765], [8.078, 2.726, 19.529], [2.636, 0.199, 23.759], [5.853, 1.699, 14.935], [7.89, 5.128, 21.943], [0.892, 7.85, 21.742], [6.137, 2.642, 23.709], [9.638, 4.013, 22.239], [6.073, 3.552, 19.992], [0.74, 9.336, 18.307], [7.663, 3.716, 17.921], [8.012, 9.971, 14.109], [1.817, 8.366, 12.427], [2.615, 10.296, 18.259], [3.652, 3.21, 14.519], [9.496, 0.194, 16.542], [5.977, 9.667, 16.28], [2.505, 10.316, 14.586], [4.132, 9.391, 14.357], [2.042, 5.05, 15.592], [10.203, 9.924, 12.312], [5.29, 2.966, 13.676], [0.98, 6.98, 14.891], [3.363, 5.018, 14.3], [2.849, 0.589, 16.212], [4.305, 7.915, 16.113], [9.755, 6.673, 19.3], [4.592, 7.95, 13.121], [4.253, 2.118, 16.332], [3.37, 6.854, 14.238]]}, "structure_after_r2SCAN": {"cell_angstrom": [10.5, 10.5, 29.0], "elements": "O Si O O O Si Si Si Si O O Si O O Si O O Si O O O Si O O O O O Si Si Si O O O O O Si O Si O Si O O O Si Si O O O Si Si O O Si O Si O O O O O O Si O O Si O O O O O O Si Hf O O Hf O Hf O Hf O O Hf O Hf O O O O O Hf Hf Hf O O Hf O O O Hf O Hf O Hf O O O O Hf Hf Hf Hf O Hf O O O Hf O O O O O Hf O Hf O O O O Hf O O O O Hf O O O O O Hf O O O O O Yb O O O Ga O O O Ga Yb Ga O Yb O Ga Yb O", "tags": "00010110100001111010110111100011010001011100000110011110100001100101011122221121112222111111222122112222111122111222211221212211111221112122221111111111111111111111", "positions_angstrom": [[9.705, 2.914, 5.316], [5.353, 4.503, 6.726], [2.316, 9.972, 5.84], [6.191, 3.541, 10.549], [0.91, 6.389, 7.656], [9.074, 6.078, 12.36], [6.588, 9.721, 10.983], [0.956, 6.766, 6.057], [2.476, 7.363, 11.493], [6.154, 0.969, 7.922], [7.594, 1.298, 5.754], [10.492, 2.656, 8.466], [0.578, 3.699, 7.37], [7.405, 8.612, 10.176], [4.896, 2.648, 10.958], [1.677, 7.262, 10.091], [1.648, 10.065, 10.454], [9.18, 1.547, 6.092], [5.35, 10.052, 10.034], [6.654, 5.392, 6.347], [1.106, 3.605, 11.704], [1.276, 9.972, 12.042], [1.204, 1.643, 8.844], [9.928, 2.287, 18.859], [7.767, 6.284, 13.335], [5.346, 1.96, 12.371], [9.093, 4.464, 12.076], [7.882, 5.614, 7.352], [3.874, 9.891, 6.377], [2.011, 6.292, 8.842], [10.396, 6.56, 13.075], [6.392, 6.184, 10.027], [5.508, 2.968, 6.209], [2.487, 5.779, 12.12], [10.183, 0.298, 5.742], [0.75, 9.684, 6.306], [4.953, 0.424, 5.674], [7.712, 7.12, 9.724], [9.308, 1.839, 7.691], [2.341, 4.435, 11.142], [9.761, 0.245, 9.852], [3.734, 3.688, 11.381], [0.666, 5.363, 5.234], [6.073, 1.426, 6.356], [3.725, 6.947, 6.539], [9.153, 5.271, 6.508], [5.13, 4.514, 8.347], [2.175, 4.845, 9.578], [10.031, 3.397, 11.372], [10.303, 4.247, 6.049], [4.221, 5.457, 6.082], [9.913, 3.411, 9.755], [0.762, 0.123, 9.242], [7.615, 0.45, 11.19], [6.319, 4.683, 9.436], [3.804, 10.355, 7.941], [9.588, 1.966, 11.928], [2.442, 7.147, 5.603], [4.506, 8.368, 6.302], [0.769, 9.697, 7.939], [0.193, 8.203, 5.84], [6.51, 6.253, 14.344], [6.012, 9.465, 12.462], [7.91, 7.113, 8.003], [4.909, 0.551, 8.891], [4.011, 7.79, 11.406], [7.689, 4.542, 8.574], [4.338, 1.826, 9.703], [3.37, 6.848, 8.136], [2.068, 0.701, 12.712], [8.856, 6.651, 10.794], [9.203, 0.529, 11.345], [0.869, 7.283, 23.107], [0.861, 3.281, 21.539], [0.869, 5.806, 21.723], [4.367, 2.029, 23.119], [6.523, 5.772, 15.887], [9.402, 10.971, 18.172], [2.619, 6.132, 23.539], [0.852, 3.681, 19.354], [6.436, 7.044, 19.167], [1.088, 9.66, 14.636], [6.117, 4.692, 22.013], [6.119, 0.881, 23.546], [0.866, 2.026, 23.119], [7.865, 11.06, 21.725], [5.838, 7.733, 14.412], [2.715, 4.557, 19.968], [2.724, 9.677, 19.922], [7.884, 9.505, 17.934], [6.109, 5.513, 17.856], [4.151, 3.269, 19.43], [7.868, 7.282, 23.11], [4.364, 8.53, 21.532], [0.867, 11.061, 21.718], [9.599, 10.019, 14.78], [2.616, 3.323, 23.494], [7.862, 3.282, 21.534], [4.315, 9.524, 17.88], [6.09, 10.871, 14.195], [6.12, 8.572, 23.487], [7.866, 2.031, 23.118], [4.368, 11.057, 21.73], [2.617, 4.69, 22.018], [9.593, 4.522, 19.996], [4.762, 1.73, 18.14], [4.259, 4.393, 17.64], [5.398, 5.244, 13.57], [6.117, 9.944, 22.015], [9.616, 9.947, 22.004], [6.141, 10.651, 18.03], [2.556, 6.067, 17.422], [4.51, 6.954, 17.59], [4.368, 7.277, 23.114], [2.611, 8.575, 23.484], [9.61, 3.326, 23.495], [7.863, 8.532, 21.524], [0.834, 8.457, 19.428], [1.036, 4.932, 17.923], [9.618, 6.137, 23.537], [4.366, 5.806, 21.724], [7.521, 1.496, 18.635], [9.618, 8.577, 23.474], [4.303, 8.224, 19.396], [4.364, 3.278, 21.534], [2.616, 9.943, 22.01], [2.482, 7.246, 19.243], [2.366, 2.288, 18.964], [9.533, 8.235, 15.348], [6.008, 9.641, 19.846], [8.039, 8.25, 19.465], [9.618, 0.882, 23.535], [6.118, 6.131, 23.538], [9.537, 9.781, 19.968], [2.211, 7.875, 16.622], [8.091, 3.329, 19.332], [2.613, 0.88, 23.538], [5.766, 2.258, 14.964], [7.867, 5.809, 21.722], [0.87, 8.531, 21.521], [6.114, 3.323, 23.488], [9.615, 4.694, 22.018], [6.018, 4.225, 19.75], [0.725, 9.978, 18.118], [7.742, 4.436, 17.823], [7.948, 10.728, 13.918], [1.684, 8.435, 12.424], [2.615, 10.904, 18.093], [3.529, 3.622, 14.271], [9.558, 0.738, 16.281], [5.962, 10.213, 16.053], [2.509, 10.775, 14.43], [4.138, 9.861, 14.17], [2.123, 5.507, 15.529], [10.114, 10.028, 12.317], [5.238, 3.393, 13.584], [0.934, 7.459, 14.78], [3.273, 5.455, 14.079], [2.814, 1.104, 16.022], [4.301, 8.418, 15.965], [9.735, 7.353, 19.139], [4.612, 8.313, 13.048], [4.073, 2.746, 16.184], [3.354, 7.312, 14.15]]}, "run_times": ["melt and quench of 2 cells with the learned potential PET-MAD, 64 runs (164 atoms): 2,583 to 5,877 s each on 4 vCPUs (AMD EPYC, Intel Xeon).", "r²SCAN relaxation in VASP, 128 runs (164 atoms): 961 to 6,635 s each on 16 vCPUs (AMD EPYC, Intel Xeon).", "HSE06 single point in VASP, 4 runs (164 atoms): 1,147 to 1,885 s each on 16 vCPUs (AMD EPYC, Intel Xeon)."]}